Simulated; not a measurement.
{"material": "amorphous Si₇₃Ca₁₉Y₈ oxide", "family": "silicate glasses and oxynitrides", "design": {"base": "Si", "second": "Ca", "second_percent": 19, "third": "Y", "third_percent": 8, "fourth": null, "fourth_percent": 0, "nitrogen": 0}, "nominal_atomic_percent": {"Ca": 6.86, "O": 63.9, "Si": 26.35, "Y": 2.89}, "method": "The learned potential PET-MAD-S 1.6 cooled 6 melts of about 100 atoms (starting temperature 3700 to 4400 K) at 82 to 97 K/ps, with its pressure corrected to DFT's, to 45% of their starting temperature, and then to 300 K in a few ps. r²SCAN+rVV10 then relaxed each glass's atoms and volume at 0 K. Springs kept the hot anions from pairing. So fast a quench leaves more disorder than a real glass has, and the composition may really crystallise or unmix. VASP then calculated the cells in r²SCAN+rVV10 at one k-point, without spin. A cell counts as relaxed if no force is over 0.15 eV/Å. A learned potential proposes how the ions follow a strain or a field, and directions in which it slides are pinned. That can leave one cell's modulus a fifth too high. The moduli are Voigt's averages, an upper bound. Neighbours are counted within 1.32 times the cation's usual distance to its three nearest anions, and their means are over the cations. The mean bond length averages each kind of bond's median. The formation energy is from the elements' crystals and molecules, whose runs had their own cutoff and k-meshes, with no correction. The electrons' responses are plain r²SCAN's. The spectrum is of independent electrons on a finer mesh, with the empty bands raised by HSE06's shift. Tauc's line is fitted where α is 30,000 to 200,000 per cm, and no gap is given where it ends well below the cells' lowest transitions. The index is at 633 nm, from ε∞ in a finite field, with that spectrum's dispersion.", "check_against_measurements": {"summary": "Against measurements on dense films and bulk glasses of oxides and oxynitrides, this method's mean error, and its root-mean-square error in a change, were: density 1% low and 5% (45 cases); Young's modulus 18% low and 21% (29 cases); index 1% high and 3% (34 cases); dielectric constant κ 3% low and 37% (76 cases); Tauc gap 13% low and 23% (31 cases, and 1 with no value). Over amorphous materials of all sorts, they were 1% high and 2% for 50 bond lengths, and 1% high and 13% for 53 coordination numbers. No formation energy or thermal conductivity was compared.", "properties": {"density": {"bar": "met", "least_change_taken_as_resolved": "12%"}, "Young's modulus": {"bar": "missed, with an error in a change of 21% (23% among films), against a bar of 11% and 64% for predicting no change", "least_change_taken_as_resolved": "26%"}, "refractive index": {"bar": "missed, with an error in a change of 4.1% among films, against a bar of 3.5% and 19% for predicting no change", "least_change_taken_as_resolved": "7%"}, "dielectric constant κ": {"bar": "missed, with an error in a change of 37% (45% among films), against a bar of 15% and 90% for predicting no change", "least_change_taken_as_resolved": "57%"}, "Tauc gap": {"bar": "missed, with an error in a change of 23%, against a bar of 9% and 39% for predicting no change", "least_change_taken_as_resolved": "26%"}, "mean bond length": {"bar": "missed, with an error in a change of 2.7% among films, against a bar of 2% and 22% for predicting no change", "least_change_taken_as_resolved": "4%"}, "mean coordination number": {"bar": "missed, with an error in a change of 13% (15% among films), against a bar of 10% and 69% for predicting no change", "least_change_taken_as_resolved": "17%"}}}, "density_g_per_cm3": {"mean": 2.707, "standard_error": 0.018, "cells": 6}, "youngs_modulus_gpa": {"mean": 67.221, "standard_error": 2.931, "cells": 6}, "refractive_index": {"mean": 1.576, "standard_error": 0.004, "cells": 4}, "static_dielectric_constant": {"mean": 6.499, "standard_error": 0.077, "cells": 4}, "tauc_gap_ev": {"mean": 6.7, "standard_error": 0.04, "cells": 4}, "mean_coordination": {"mean": 4.556, "standard_error": 0.03, "cells": 6}, "mean_bond_length_angstrom": {"mean": 1.886, "standard_error": 0.006, "cells": 6}, "formation_energy_ev_per_atom": {"mean": -3.119, "standard_error": 0.007, "cells": 6}, "reuss_lower_bound_on_youngs_modulus_gpa": 57.944, "neighbours": {"Ca": {"O": {"number": 5.951, "median_distance_angstrom": 2.386}}, "O": {"Ca": {"number": 0.639, "median_distance_angstrom": 2.386}, "Si": {"number": 1.654, "median_distance_angstrom": 1.627}, "Y": {"number": 0.283, "median_distance_angstrom": 2.269}}, "Si": {"O": {"number": 4.025, "median_distance_angstrom": 1.627}}, "Y": {"O": {"number": 6.0, "median_distance_angstrom": 2.269}}}, "spectrum": {"note": "Near and below the gap it includes the defect states that so fast a quench leaves.", "photon_energy_ev": [5.7, 6.2, 6.7, 7.2, 7.7, 8.2, 8.7, 9.2, 9.7], "epsilon_2": [0.001, 0.012, 0.038, 0.114, 0.258, 0.577, 0.942, 1.438, 1.766]}, "notes_on_the_results": {"remarks": ["HSE06's highest filled and lowest empty levels at Γ, which may be a defect's, lie 5.82, 5.34, 5.95, 5.64 eV apart in the cells. It puts the six levels on each side of the gap 1.17 eV further apart, on average, than r²SCAN does.", "Tauc's line is fitted to the cells' mean r²SCAN spectrum of independent electrons, raised by that much, where α is 30,000 to 200,000 cm⁻¹. α first reaches 10,000 cm⁻¹ at 6.85 eV and 100,000 cm⁻¹ at 8.05 eV.", "The cells' own indices are 1.579, 1.587, 1.570, 1.570, and those cells' mean density is 2.723 g/cm³."]}, "run_times": ["melt and quench on the learned potential PET-MAD-S 1.6 (with VASP's single points, to correct its pressure), 6 runs (97 to 102 atoms): 4,007 to 6,619 s each on 4 vCPUs (AMD EPYC, Intel Xeon).", "r²SCAN+rVV10 relaxation in VASP, 6 runs (97 to 102 atoms): 371 to 961 s each on 16 vCPUs (AMD EPYC, Intel Xeon).", "r²SCAN response to a field in VASP, 4 runs (97 to 102 atoms): 1,479 to 2,853 s each on 16 vCPUs (AMD EPYC).", "r²SCAN+rVV10 force constants in VASP, 4 runs (97 to 102 atoms): 430 to 932 s each on 16 vCPUs (AMD EPYC, Intel Xeon).", "r²SCAN+rVV10 elastic constants in VASP, 6 runs (97 to 102 atoms): 957 to 1,688 s each on 16 vCPUs (AMD EPYC).", "HSE06 levels in VASP, 4 runs (97 to 102 atoms): 148 to 294 s each on 16 vCPUs (AMD EPYC, Intel Xeon).", "r²SCAN optical spectrum in VASP, 4 runs (97 to 102 atoms): 398 to 845 s each on 16 vCPUs (AMD EPYC, Intel Xeon)."]}